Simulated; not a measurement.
{"formula": "Ca3Ga3N5", "space_group": "P-1", "property": "electric field gradients and quadrupole couplings", "method": {"name": "r²SCAN", "program": "dft", "known_error": "In our tests on 74 crystals, 83 quadrupole couplings of various elements lay typically 10% from the measured ones, and within 25% four times in five, though small ones can be far off."}, "notes": ["The gradients are for atoms at rest. Vzz is the tensor's principal value of largest size. A coupling is the size of eQVzz/h, for the isotope's tabulated quadrupole moment Q (Stone, IAEA, INDC(NDS)-0833, 2021). A site's number counts its element's sites in the structure's order.", "The remaining notes are on the crystal's structure and ground state.", "The gap in r²SCAN is typically 20 to 30% too narrow, by our tests."], "caution": "Some of these results are doubtful; see the notes after them.", "structure": {"cell": {"a": 5.844, "b": 6.858, "c": 8.394, "alpha": 107.43, "beta": 105.77, "gamma": 95.23}, "sites": [["Ca", "2i", 0.155, 0.1401, 0.1964], ["Ca", "2i", 0.1644, 0.3661, 0.8812], ["Ca", "2i", 0.3173, 0.913, 0.6066], ["Ga", "2i", 0.2121, 0.4453, 0.565], ["Ga", "2i", 0.3633, 0.6331, 0.2844], ["Ga", "2i", 0.4054, 0.8124, 0.9692], ["N", "2i", 0.1042, 0.5669, 0.3822], ["N", "2i", 0.2154, 0.7307, 0.0977], ["N", "2i", 0.2576, 0.028, 0.8888], ["N", "2i", 0.3492, 0.1973, 0.5098], ["N", "2i", 0.4717, 0.6026, 0.7834]], "relaxed_in": "r²SCAN", "starting_structure": "a calculated one from the Materials Project"}, "values": {"sites": {"Ca1": {"Vzz_1e21_V_per_m2": 4.1, "asymmetry": 0.83, "isotope": "43Ca", "quadrupole_coupling_size_MHz": 4.04, "highest_NQR_line_MHz": 0.803}, "Ca2": {"Vzz_1e21_V_per_m2": 3.56, "asymmetry": 0.69, "isotope": "43Ca", "quadrupole_coupling_size_MHz": 3.51, "highest_NQR_line_MHz": 0.715}, "Ca3": {"Vzz_1e21_V_per_m2": 5.95, "asymmetry": 0.33, "isotope": "43Ca", "quadrupole_coupling_size_MHz": 5.87, "highest_NQR_line_MHz": 1.25}, "Ga1": {"Vzz_1e21_V_per_m2": 6.52, "asymmetry": 0.59, "Vzz_axis": "at 87° to its shortest bond (to N)", "isotope": "69Ga", "quadrupole_coupling_size_MHz": 27.0, "highest_NQR_line_MHz": 14.2}, "Ga2": {"Vzz_1e21_V_per_m2": -5.7, "asymmetry": 0.34, "Vzz_axis": "at 13° to its shortest bond (to N)", "isotope": "69Ga", "quadrupole_coupling_size_MHz": 23.6, "highest_NQR_line_MHz": 12.0}, "Ga3": {"Vzz_1e21_V_per_m2": -4.96, "asymmetry": 0.98, "isotope": "69Ga", "quadrupole_coupling_size_MHz": 20.5, "highest_NQR_line_MHz": 11.8}, "N1": {"Vzz_1e21_V_per_m2": -3.41, "asymmetry": 0.57, "isotope": "14N", "quadrupole_coupling_size_MHz": 1.69, "highest_NQR_line_MHz": 1.5}, "N2": {"Vzz_1e21_V_per_m2": 2.94, "asymmetry": 0.42, "isotope": "14N", "quadrupole_coupling_size_MHz": 1.45, "highest_NQR_line_MHz": 1.24}, "N3": {"Vzz_1e21_V_per_m2": -2.81, "asymmetry": 0.18, "isotope": "14N", "quadrupole_coupling_size_MHz": 1.39, "highest_NQR_line_MHz": 1.1}, "N4": {"Vzz_1e21_V_per_m2": -3.29, "asymmetry": 0.77, "isotope": "14N", "quadrupole_coupling_size_MHz": 1.63, "highest_NQR_line_MHz": 1.53}, "N5": {"Vzz_1e21_V_per_m2": -3.32, "asymmetry": 0.37, "isotope": "14N", "quadrupole_coupling_size_MHz": 1.64, "highest_NQR_line_MHz": 1.39}}}, "ground_state": {"method": "r²SCAN", "program": "dft", "energy_above_hull_meV_per_atom": 35, "magnetic_order": "none"}, "notes_on_the_results": {"notes": ["By Löwdin's projections, Ga1's p orbital along the axis of Vzz holds 0.50 electrons, and the two across it 0.53 each on average; Ga2's p orbital along the axis of Vzz holds 0.52 electrons, and the two across it 0.53 each on average; Ga3's p orbital along the axis of Vzz holds 0.56 electrons, and the two across it 0.53 each on average. These counts move charge from anions to cations, so they compare only between sites with like neighbours, and to about 0.03 electron. In our tests an imbalance of under 0.2 electron followed the gradient poorly.", "Where the asymmetry is near 1, Vzz's sign and axis say little."]}, "run_times": {"this_property": ["r²SCAN single point with electric field gradients (22 atoms, 144 k-points): 15 s on 16 vCPUs (AMD EPYC).", "r²SCAN single point (22 atoms, 144 k-points): 23 s on 16 vCPUs (AMD EPYC).", "Together these used 10 vCPU-minutes."]}}